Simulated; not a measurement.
{"formula": "Hg4CdF10", "space_group": "I4/m", "property": "refractive index and optical absorption", "method": {"name": "r²SCAN by independent particles, moved to HSE06's gap, without excitons, local fields, phonons or spin–orbit coupling", "program": "dft", "known_error": "In our tests on 54 crystals with direct gaps over 1.2 eV, it missed the refractive index measured below the gap by 3% on average, while Abbe numbers were about a quarter too high, and absorption near the edge was often only half the measured."}, "notes": ["If p, d or f levels of Hg form a band edge, spin–orbit coupling mixes them, which can brighten a weak or forbidden transition, though not one that parity forbids.", "The onsets share the error of HSE06's gap. In our tests on 31 oxides and halides of Zn, Cd, Ga, In, Ge, Sn or Sb, HSE06's gap was nearly always narrower than the measured one, by 0.55 eV on average.", "The remaining notes are on the crystal's structure and ground state.", "The gap of a halide in r²SCAN is typically 25 to 35% too narrow, by our tests.", "With spin–orbit coupling a gap in r²SCAN is usually too narrow, so it needn't be nearer the real one than the gap without."], "caution": "Some of these results are doubtful; see the notes after them.", "values": {"refractive_index_at_long_wavelengths": 1.73, "electronic_permittivity": 3.01, "refractive_index_at_589_nm": 1.77, "birefringence_at_long_wavelengths": 0.0, "birefringence_at_589_nm": 0.0, "abbe_number": 32, "onset_of_direct_absorption_at_1_per_μm_eV": 3.85, "onset_above_band_gap_eV": 0.65, "onset_of_direct_absorption_at_10_per_μm_eV": 4.79, "direct_absorption_at_589_nm_per_μm": 0, "efficiency_of_an_ideal_solar_cell_0.5_μm_thick_by_direct_absorption_percent": 0.7}, "structure": {"cell": {"a": 8.721, "c": 5.517}, "sites": [["Hg", "8h", 0.2011, 0.3996, 0], ["Cd", "2a", 0, 0, 0], ["F", "4d", 0, 0.5, 0.25], ["F", "16i", 0.0986, 0.1962, 0.2455]], "relaxed_in": "r²SCAN", "starting_structure": "a calculated one from the Alexandria database"}, "ground_state": {"method": "r²SCAN", "program": "dft", "energy_above_hull_meV_per_atom": 1, "magnetic_order": "none"}, "notes_on_the_results": {"notes": ["Every transition is moved up by 1.39 eV, which makes the least direct gap 3.20 eV, as in HSE06. That is also its band gap.", "The transition across r²SCAN's least direct gap, at Γ, is forbidden or nearly so: its Kane energy 2|p|²/m is under 0.01 eV. The first transition at that point whose mean Kane energy is 1 eV or more lies 1.42 eV higher.", "Direct absorption that is under 1 per μm, but can still matter in a thick piece, begins at the least direct gap of 3.20 eV.", "The polarisations' onsets lie close together: their spread, from where one reaches 1 per μm to where all do, is 0.01 eV.", "Up to 10 eV, the mean ε₂, smoothed by 0.1 eV, has a peak of 2.6 at 9.1 eV.", "Spin–orbit coupling, which is left out, narrows the least direct gap by 0.34 eV, and may move the onsets by as much. A solar cell's efficiency could be far from this one."]}, "run_times": {"this_property": ["HSE06 single point with band energies (15 atoms, 45 k-points, bands at 4 k-points): 23 s on 16 vCPUs (Intel Xeon).", "r²SCAN single point with independent-particle optics (15 atoms, 96 k-points, 48-point k-mesh for the optics, 131 bands, k·p interpolation between the k-points): 24 s on 4 vCPUs (AMD EPYC).", "r²SCAN single point with independent-particle optics (15 atoms, 96 k-points, 1 k-point for the optics, 22 empty bands): 8 s on 4 vCPUs (AMD EPYC).", "Together these used 8.3 vCPU-minutes."]}}